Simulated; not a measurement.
{"formula": "V6Mo5Ru", "space_group": "Immm", "property": "Mössbauer parameters", "of": {"nucleus": "99Ru"}, "method": {"name": "r²SCAN", "program": "dft", "known_error": "In our tests its isomer shifts missed 11 measured ones by 0.06 mm/s on average, of a range of 1.9."}, "notes": ["The parameters are for atoms at rest. Velocities are for the γ ray of 89.4 keV. The coupling is eQVzz, for the excited level's tabulated quadrupole moment Q of +231 mb (Stone, IAEA, INDC(NDS)-0833, 2021).", "The isomer shift is against Ru metal, from the density at the nucleus by a straight line that is fitted to the measured shifts of 11 sites. Four of those are complex ions, which we calculated in salts of our own choice. We haven't compared this nucleus's calculated couplings with measured ones."], "caution": "Some of these results are doubtful; see the notes after them.", "values": {"sites": {"Ru": {"isomer_shift_mm_per_s": 0.14, "quadrupole_coupling_mm_per_s": -0.01}}}, "structure": {"cell": {"a": 4.308, "b": 6.087, "c": 12.912}, "sites": [["V", "4g", 0, 0.2502, 0], ["V", "8l", 0, 0.2498, 0.334], ["Mo", "2b", 0, 0.5, 0.5], ["Mo", "4i", 0, 0, 0.1667], ["Mo", "4j", 0.5, 0, 0.3347], ["Ru", "2c", 0.5, 0.5, 0]], "relaxed_in": "r²SCAN", "starting_structure": "a calculated one from the Alexandria database"}, "ground_state": {"method": "r²SCAN", "program": "dft", "energy_above_hull_meV_per_atom": 0, "magnetic_order": "none"}, "notes_on_the_results": {"notes": ["At Ru, a coarser mesh of k-points changes the quadrupole coupling by 0.01 mm/s.", "So its gradient, in 10²¹ V/m², isn't given as a value: Vzz = −0.075 along a and η = 0.62.", "By Löwdin's projections, Ru's d orbitals hold 7.30 electrons, and dxy + dx²−y² − (dxz + dyz)/2 − dz² is 0.00, with z along the axis of Vzz. These counts move charge from anions to cations, so they compare only between sites with like neighbours, and to about 0.03 electron. A positive imbalance makes Vzz more positive, but uneven p orbitals, which aren't counted, often outweigh it."]}, "run_times": {"this_property": ["r²SCAN single point with electric field gradients, 2 runs (12 atoms): 6 s (540 k-points) and 17 s (1,125 k-points) on 16 vCPUs (AMD EPYC).", "r²SCAN single point (12 atoms, 540 k-points): 15 s on 16 vCPUs (AMD EPYC).", "Together these used 10 vCPU-minutes."]}}